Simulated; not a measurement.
{"step": "CH2CNC* → CH2C* + CN*", "face": "Ni(111)", "about": "Part of a network of reactions for the thermal atomic layer deposition of Ni on itself. The slab was cut from the crystal at rev-vdW-DF2's lattice (a = 3.497 Å), and is 6.1 Å thick, with its lowest 50% of atoms held. It's a magnet in rev-vdW-DF2, with up to 0.7 μB on an atom, and the learned potentials that proposed its structures take no spin. In rev-vdW-DF2's tests of this slab with Cl, CO and an adatom, a finer k-mesh than the energies' moved an energy of adsorption by up to 0.01 eV (0.8%), a wider cell (where the site was the same) by 0.007 eV (0.4%), and more held layers by 0.01 eV (0.6%), where the percentages are of those energies' mean size. r²SCAN+rVV10 makes the clean slab a stronger magnet than rev-vdW-DF2 does (0.81 μB an atom against 0.65), and can stand apart on it: counted from CH₄ and H₂, it puts a C atom 0.48 eV higher, against at most 0.13 on the pure metals without spin.", "method": "Plane-wave PAW DFT in our DFT code. rev-vdW-DF2 made the structures and vibrations, from starts that learned potentials proposed, and r²SCAN+rVV10, optB88-vdW and RPBE are single points on those structures. optB88-vdW is close kin to rev-vdW-DF2, so their agreement shows little, and RPBE has no dispersion, so it binds large fragments too weakly. A star marks what is adsorbed. Each fragment is alone in its cell on a clean face, where a film that grows is crowded and rough. Energies are electronic, with no zero-point energy unless they say so. The slab is Ni64, with its lowest 32 atoms held, in a cell of 0.85 nm² by 22.5 Å, with a dipole correction. Its k-mesh is 2×2 shifted for structures and 3×3 shifted for energies, which are extrapolated from a Gaussian smearing of 0.2 eV. Each energy had a search for lower electronic states. rev-vdW-DF2's also tested for a magnet, and the other methods have spin only where it found one. Wavenumbers are with the slab held still, so by the reduced mass the stretch of a bond to one of its atoms is too low, by up to about half where that atom is much the lighter. Reactants and products are each at their lowest found, and apart, from runs that aren't among those timed here. Atoms count as bonded within 1.22 times the sum of their covalent radii plus 0.1 Å, and hollows of different stacking aren't told apart.", "search": "The learned potential PET-MAD began 18 scans and 40 guesses with the bonds half made, and refined the lowest, which it also tried at 24 other places. Another learned potential climbed from 32 copies of the lowest tops. DFT tried 2 of the lowest paths, and a lower one may exist. Moves between sites and conformers are taken to be faster than the step. One calculator jumped between all these structures, which is the likely cause of any warning on its trajectory's energy.", "known_errors": ["Against 15 barriers of small molecules on Ru, Rh, Ir and NiAl, derived from measurements (three are those of functionals that match molecular beams, one of them RPBE), the mean absolute error was 0.41 eV (46% of the mean size) in rev-vdW-DF2, 0.50 (55%) in r²SCAN+rVV10, 0.35 (39%) in optB88-vdW and 0.16 (18%) in RPBE. On average rev-vdW-DF2 put the 7 from the gas 0.56 eV (77%) too low, the 5 splittings on the surface 0.29 eV (31%) too low and the 3 recombinations 0.28 eV (22%) too high. In rev-vdW-DF2, 29 differences between them of over 0.2 eV (0.87 on average) were 58% off, and 86% had the right sign. So rev-vdW-DF2 missed our pass mark (0.2 eV and 25%, with differences under 50% off and 85% right in sign). RPBE met it. Trends between faces are barely tested. No measured case had a halogen, a precursor or a large ligand, or was on Mo or a silicide.", "A random 162 steps were searched again on PET-MAD alone, about three times as hard and from another seed. In rev-vdW-DF2 its top was over 0.1 eV lower (about 14% of a typical barrier) in 24, and that much higher in 11. Only 10 of the lower ones were converged saddles that lead to the products, and those were at most 0.5 eV lower.", "As a test of the program alone, VASP made r²SCAN+rVV10 single points on the same structures for 1099 steps of smaller fragments without spin. Its barriers differed from our DFT code's by a mean 0.004 eV (0.6% of their mean size), and by at most 0.03."], "outcome": "The top is a saddle that was converged on DFT's forces, with a negative curvature along its mode. DFT relaxations from its two sides gave the structures before and after it. Those could stop at 0.05 eV/Å, so either may be a shelf and no true minimum.", "top_above_the_reactants_eV": {"rev-vdW-DF2": 0.42, "r²SCAN+rVV10": 0.41, "optB88-vdW": 0.4, "RPBE": 0.4, "range": "0.02 eV, 5% of their mean size (0.02 eV without RPBE)"}, "reaction_energy_eV": {"rev-vdW-DF2": -0.59, "r²SCAN+rVV10": -0.79, "optB88-vdW": -0.61, "RPBE": -0.59, "range": "0.20 eV, 31% of their mean size (0.20 eV without RPBE)", "signs": "agree"}, "rates": {"about": "By transition-state theory, at kT/h over the highest in free energy of the top and the two sides, with no tunnelling, diffusion or count of equivalent paths. Where two fragments meet, a constant is per site, and is to be multiplied by both coverages. The adsorbate's atoms vibrate harmonically on a rigid slab, with imaginary modes and those under 50 cm⁻¹ raised to that, which understates the entropy of what is loosely bound.", "°C": [200, 300, 400], "forward": {"rev-vdW-DF2_zero_point_change_to_the_top_eV": -0.05, "rev-vdW-DF2_prefactor_over_the_top_at_300_°C_per_s": "1.9e+13", "log10_rate_constant_per_s": {"rev-vdW-DF2": [9.3, 10.0, 10.6], "r²SCAN+rVV10": [9.4, 10.2, 10.7], "optB88-vdW": [9.5, 10.2, 10.7], "RPBE": [9.5, 10.3, 10.8], "range": [0.2, 0.3, 0.2], "range_without_RPBE": [0.2, 0.2, 0.1]}}, "backward": {"rev-vdW-DF2_zero_point_change_to_the_top_eV": -0.02, "rev-vdW-DF2_prefactor_over_the_top_at_300_°C_per_s": "8.0e+12", "log10_rate_constant_per_s": {"rev-vdW-DF2": [2.3, 4.2, 5.5], "r²SCAN+rVV10": [0.4, 2.6, 4.2], "optB88-vdW": [2.3, 4.2, 5.5], "RPBE": [2.6, 4.4, 5.7], "range": [2.2, 1.8, 1.5], "range_without_RPBE": [1.9, 1.6, 1.3]}}}, "in_rev-vdW-DF2": {"apart": {"CH2CNC*": "C to 3 Ni (×2); N to 1 Ni; C to 1 Ni", "CH2C*": "C to 3 Ni; C to 1 Ni", "CN*": "C to 3 Ni; N to 3 Ni"}, "along_the_path": {"before": {"eV_against_the_top_on_the_structures_mesh": -0.43, "parting_N2–C3_Å": 1.41, "bonded": "C to 3 Ni (×2); N to 1 Ni; C to 1 Ni"}, "top": {"eV_against_the_top_on_the_structures_mesh": 0.0, "parting_N2–C3_Å": 1.84, "bonded": "C to 3 Ni (×2); N to 1 Ni; C to 1 Ni"}, "after": {"eV_against_the_top_on_the_structures_mesh": -0.69, "parting_N2–C3_Å": 3.26, "bonded": "C to 3 Ni (×2); C to 1 Ni"}}, "at_the_top": {"bonds_to_the_slab_Å": {"C1–Ni(s)": [1.85, 1.97, 2.01], "N2–Ni(s)": [2.18], "C3–Ni(s)": [1.85, 1.99, 2.0], "C4–Ni(s)": [2.06]}, "own_bonds_Å": {"C1–N2": 1.24, "N2–C3": 1.84, "C3–C4": 1.4, "C4–H5": 1.09, "C4–H6": 1.09}, "bader_charge_e": -0.85, "bader_charges_e": {"C1": 0.37, "N2": -1.0, "C3": -0.25, "C4": -0.09, "H5": 0.07, "H6": 0.06}, "work_function_eV": {"clean": 5.33, "with_it": 5.25}, "d_band_centre_of_the_bonded_atoms_when_clean_eV": -1.46, "moment_of_the_cell_μB": {"clean": 41.45, "with_it": 39.28}, "largest_move_of_a_slab_atom_Å": 0.16, "wavenumbers_cm-1": "412i 146 174 226 243 303 369 398 429 473 595 868 938 1240 1400 1576 2997 3074", "structure_Å": "C1 0.00 0.00 1.31; N2 0.34 -0.88 2.12; C3 1.47 -2.13 1.37; C4 1.49 -3.30 2.15; H5 0.64 -3.53 2.80; H6 2.44 -3.73 2.47; Ni(s) -1.18 0.71 0.08; Ni(s) 0.08 -1.58 0.07; Ni(s) 1.31 0.73 0.04; Ni(s) 1.30 -3.70 0.13; Ni(s) 2.59 -1.46 0.07"}}, "run_times": ["a search for a fragment's poses with the learned potential PET-MAD (70 atoms): 427 s on 16 vCPUs (AMD EPYC).", "a search for a step's saddles with the learned potential PET-MAD (70 atoms): 650 s on 16 vCPUs (Intel Xeon).", "rev-vdW-DF2 search for a saddle and its ends in our DFT code, with the learned potential PET-MAD choosing the steps (70 atoms): 2,011 s on 16 vCPUs (Intel Xeon).", "rev-vdW-DF2 relaxation of a slab in our DFT code (64 atoms): 78 s on 16 vCPUs (AMD EPYC).", "rev-vdW-DF2 single point on a slab in our DFT code, with a search for lower electronic states, 3 runs (64 to 70 atoms): 133 to 168 s each on 16 vCPUs (AMD EPYC, Intel Xeon).", "r²SCAN+rVV10 single point on a slab in our DFT code, with a search for lower electronic states, 2 runs (64 to 70 atoms): 390 to 550 s each on 16 vCPUs (AMD EPYC, Intel Xeon).", "optB88-vdW single point on a slab in our DFT code, with a search for lower electronic states, 2 runs (64 to 70 atoms): 158 to 193 s each on 16 vCPUs (AMD EPYC, Intel Xeon).", "RPBE single point on a slab in our DFT code, with a search for lower electronic states, 2 runs (64 to 70 atoms): 316 to 432 s each on 16 vCPUs (Intel Xeon).", "searches for saddles and their ends with a learned potential, and not DFT (70 atoms): 23 s on one shared H100.", "rev-vdW-DF2 force constants of an adsorbate by finite differences in our DFT code (70 atoms): 1,814 s on 16 vCPUs (Intel Xeon)."]}